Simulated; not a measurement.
{"formula": "NaTl2IrF6", "space_group": "Fm-3m", "property": "refractive index and optical absorption", "method": {"name": "r²SCAN with spin–orbit coupling, by independent particles, with the shift that would give HSE06's gap without the coupling, and without excitons, local fields or phonons", "program": "dft", "known_error": "In our tests it missed 15 measured gaps of compounds of Tl, Pb or Bi by 0.4 eV on average, mostly too low, and eight refractive indices were 4% too high."}, "notes": ["Each transition is smeared by 0.1 eV, which limits how well an onset is placed.", "If this gap lies between the filled and the empty d levels of Ir, excitations within that shell can absorb light far below it.", "In our tests on five halides of Tl or Pb, HSE06's gap with the coupling was 0.4 to 1.0 eV narrower than the measured one.", "The remaining notes are on the crystal's structure and ground state.", "In our tests on compounds of Rh, Ir, Pd, Pt or Au with oxygen or a halogen, the gap in r²SCAN was typically 30 to 50% narrower than HSE06's, which may itself be too wide.", "With spin–orbit coupling a gap in r²SCAN is usually too narrow, so it needn't be nearer the real one than the gap without."], "values": {"refractive_index_at_long_wavelengths": 1.79, "electronic_permittivity": 3.19, "refractive_index_at_589_nm": 1.82, "abbe_number": 37, "onset_of_direct_absorption_at_1_per_μm_eV": 3.96, "onset_above_band_gap_eV": 0.82, "onset_of_direct_absorption_at_10_per_μm_eV": 5.98, "direct_absorption_at_589_nm_per_μm": 0, "efficiency_of_an_ideal_solar_cell_0.5_μm_thick_by_direct_absorption_percent": 0.7}, "structure": {"cell": {"a": 8.518}, "sites": [["Na", "4a", 0, 0, 0], ["Tl", "8c", 0.25, 0.25, 0.25], ["Ir", "4b", 0.5, 0.5, 0.5], ["F", "24e", 0.2632, 0, 0]], "relaxed_in": "r²SCAN", "starting_structure": "a calculated one from the Alexandria database"}, "ground_state": {"method": "r²SCAN", "program": "dft", "energy_above_hull_meV_per_atom": 0, "magnetic_order": "none"}, "notes_on_the_results": {"notes": ["Every transition is moved up by 1.37 eV, which without the coupling would make the least direct gap 3.65 eV, as in HSE06. The coupling narrows r²SCAN's least direct gap by 0.51 eV, to 1.77 eV, which the shift makes 3.14 eV. It narrows r²SCAN's band gap by 0.51 eV, and the same change turns the 3.65 eV in HSE06 into 3.14 eV.", "Direct absorption that is under 1 per μm, but can still matter in a thick piece, begins at the least direct gap of 3.14 eV.", "Up to 10 eV, the mean ε₂, smoothed by 0.1 eV, has peaks of 0.20 at 4.2 eV, 3.4 at 7.6 eV and 5.8 at 9.0 eV.", "Sunlight (AM1.5G) offers 1.2 mA/cm² above the band gap of 3.14 eV, of which a film 500 nm thick on a mirror, with no reflection at its front, absorbs 0.3. With only the radiative loss of a perfect absorber with that gap, a film's efficiency would be 0.7%.", "Without the coupling, by the same functional and shift, absorption would reach 1 per μm at 4.20 eV, which is 0.55 eV above its band gap of 3.65 eV; the index at 589 nm would be 1.80; the Abbe number would be 42.1; a film's efficiency would be 0.1%."]}, "run_times": {"this_property": ["r²SCAN single point (10 atoms, 6×6×6 k-mesh): 8 s on 4 vCPUs (Intel Xeon).", "HSE06 single point with band energies (10 atoms, 4×4×4 k-mesh, bands at 1 k-point): 12 s on 16 vCPUs (Intel Xeon).", "r²SCAN+SOC single point with band energies (10 atoms, 4×4×4 k-mesh, with a search for the band edges over many further k-points): 8 s on 16 vCPUs (Intel Xeon).", "r²SCAN+SOC single point with independent-particle optics (10 atoms, 5×5×5 k-mesh, 30×30×30 k-mesh for the optics, 170 bands): 8.7 min on 16 vCPUs (Intel Xeon).", "r²SCAN single point with independent-particle optics (10 atoms, 5×5×5 k-mesh, 30×30×30 k-mesh for the optics, 85 bands): 54 s on 16 vCPUs (Intel Xeon).", "r²SCAN single point with independent-particle optics (10 atoms, 5×5×5 k-mesh, 85 bands, k·p interpolation between the k-points): 17 s on 4 vCPUs (AMD EPYC).", "Together these used 2.7 vCPU-hours."]}}